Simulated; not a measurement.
{"formula": "WOCl4", "space_group": "I4", "property": "the optical frequencies, with the atoms that move in each", "method": {"name": "lattice dynamics at Γ, starting from the crystal as relaxed in SCAN", "program": "VASP 6.6.1", "run_in": "SCAN", "as_run": ["VASP calculated the vibrations at Γ from displacements in SCAN, for the relaxed crystal."], "in_general": "The harmonic frequencies at the zone centre of the primitive cell are calculated in the ground state's own method and magnetic order, for a metal or an insulator. They leave out the longitudinal shift, anharmonicity and the rest of the zone, so they can't show that a crystal is stable. Against 15 or more crystals' measurements, r²SCAN's and HSE06's highest frequency was typically 2 or 3% off, more if soft. Our DFT code gives the force constants, or VASP the forces on displaced atoms, from which our own scripts take them. The scripts impose the crystal's symmetry and the acoustic sum rule, and find the modes."}, "notes": ["VASP calculated the vibrations at Γ from displacements in SCAN, for the relaxed crystal."], "values": {"lowest_optical_vibration_at_Γ_in_cm⁻¹": 64, "highest_vibration_at_Γ_without_the_longitudinal_shift_in_cm⁻¹": 864}, "structure": {"cell": {"a": 8.706, "c": 3.939}, "sites": [["W", "2a", 0, 0, 0], ["O", "2a", 0, 0, 0.4359], ["Cl", "8c", 0.0676, 0.7489, 0.9195]], "relaxed_in": "SCAN", "starting_structure": "a measured one from the Crystallography Open Database"}, "notes_on_the_results": {"notes": ["Optical vibrations at Γ in cm⁻¹, each with the element that has the largest share of its kinetic energy: 64 (100% Cl), 105 (100% Cl), 124 (×2, 93% Cl), 141 (×2, 84% Cl), 171 (60% Cl), 216 (100% Cl), 326 (100% Cl), 336 (×2, 70% O), 360 (×2, 71% Cl), 396 (98% Cl), 864 (94% O). In a polar crystal these are the transverse frequencies.", "Each element's frequency in cm⁻¹, if one of its atoms moved in every primitive cell, all in step, with the other atoms held, as a root mean square over sites and directions: W 212, O 551 and Cl 225. That leaves out the forces between an atom and its own copies, the nearest 3.9 Å away, so an atom that moved alone could be far faster. The root mean square of all the frequencies at Γ, with the three acoustic ones as zero, is 303 cm⁻¹."]}, "run_times": {"this_calculation": ["VASP, SCAN forces in one displaced cell for Γ phonons, 14 runs (6 atoms, 160 k-points): 80 s to 3.0 min each on 16 vCPUs, summing to 29 min."]}}